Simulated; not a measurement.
{"formula": "Sr3B2S6", "space_group": "C2/c", "property": "phonon spectrum", "method": {"name": "harmonic phonons by finite displacements in r²SCAN", "program": "The DFT code for the forces and phonopy 4.13 for the interpolation, with our own scripts for the force constants and sums", "known_error": "In our tests of r²SCAN on insulators without moments, the highest optical frequency at Γ, without any longitudinal shift, was typically 1.3% from the measured one (91 crystals) and the entropy at 298 K 1.2% (62), with nine in ten within about 6 and 4%, but one soft polar mode was 30% too low."}, "notes": ["The force constants are from frozen waves at 6 distinct wavevectors, on a superlattice that is at least 12 Å across.", "The LO–TO splitting is from Born charges and ε∞ found by perturbation theory with r²SCAN.", "The optical frequencies at Γ are without the shift of the longitudinal modes.", "The sums over the modes are given whether or not the crystal survives to each temperature, and leave out anharmonicity and thermal expansion.", "An instability between the calculated wavevectors could be missed, as could a weak one to a uniform strain.", "The Debye temperature is that of a Debye spectrum with the same mean frequency, and can lie far from the usual one, which rests on the sound waves.", "The dispersion's lines are in the reciprocal axes of the conventional cell, and run from Γ up to the wave that doubles the primitive cell. A point with * is interpolated, which is least sure for the lowest branches, and can make a real mode imaginary. At ζ = 0 the longitudinal modes have their shift for that direction.", "Wavevectors q are in the reciprocal axes of the conventional cell.", "The remaining notes are on the crystal's structure and ground state.", "The gap in r²SCAN is typically 20 to 30% too narrow, by our tests."], "values": {"has_imaginary_modes": false, "highest_frequency_cm-1": 888, "optical_frequencies_at_gamma_cm-1": [44, 59, 64, 66, 73, 75, 80, 83, 84, 85, 91, 94, 115, 120, 122, 125, 127, 128, 132, 136, 138, 139, 143, 148, 149, 152, 155, 156, 156, 157, 164, 165, 170, 174, 177, 177, 182, 192, 197, 275, 275, 290, 292, 311, 311, 312, 312, 448, 449, 450, 450, 467, 471, 472, 477, 794, 794, 794, 799, 860, 863, 863, 878], "highest_longitudinal_frequency_at_gamma_cm-1": 888, "frequencies_at_zone_boundary_cm-1": {"q = (0, 0, 1/2)": [27, 27, 34, 34, 48, 48, 75, 75, 78, 78, 80, 80, 82, 82, 113, 113, 123, 123, 125, 125, 129, 129, 138, 138, 141, 141, 152, 152, 155, 155, 157, 157, 165, 165, 169, 169, 176, 176, 186, 186, 199, 199, 275, 275, 293, 293, 311, 311, 312, 312, 448, 448, 450, 450, 468, 468, 475, 475, 794, 794, 799, 799, 863, 863, 877, 877], "q = (1/2, 1/2, 0)": [58, 61, 64, 70, 71, 73, 77, 81, 82, 84, 85, 92, 103, 113, 117, 119, 124, 125, 127, 129, 131, 133, 135, 138, 140, 145, 147, 147, 151, 154, 158, 160, 164, 165, 166, 166, 174, 177, 180, 182, 186, 197, 282, 282, 283, 283, 308, 310, 312, 318, 446, 448, 448, 449, 468, 468, 472, 473, 790, 799, 806, 816, 856, 862, 874, 878], "q = (1/2, 1/2, 1/2)": [59, 63, 66, 70, 72, 72, 77, 78, 80, 82, 87, 92, 107, 115, 117, 120, 122, 127, 127, 128, 131, 132, 136, 137, 141, 143, 146, 146, 152, 157, 158, 159, 163, 164, 166, 172, 172, 177, 180, 181, 187, 197, 282, 282, 282, 284, 309, 309, 313, 317, 446, 447, 448, 449, 467, 469, 471, 474, 790, 798, 807, 816, 856, 863, 872, 878], "q = (1, 0, 0)": [65, 71, 77, 78, 78, 81, 84, 86, 87, 89, 93, 100, 102, 103, 110, 114, 114, 123, 129, 130, 130, 132, 133, 137, 139, 140, 142, 143, 145, 152, 153, 153, 155, 157, 165, 178, 178, 180, 184, 188, 198, 202, 271, 272, 289, 289, 311, 315, 317, 321, 448, 449, 450, 450, 468, 470, 471, 473, 787, 793, 797, 806, 868, 875, 875, 877], "q = (1, 0, 1/2)": [70, 70, 75, 75, 80, 80, 82, 82, 91, 91, 98, 98, 99, 99, 113, 113, 119, 119, 128, 128, 130, 130, 132, 132, 142, 142, 144, 144, 149, 149, 154, 154, 162, 162, 167, 167, 172, 172, 193, 193, 199, 199, 272, 272, 289, 289, 312, 312, 320, 320, 448, 448, 450, 450, 469, 469, 472, 472, 789, 789, 802, 802, 872, 872, 876, 876]}, "dispersion_cm-1": {"(ζ, 0, 0)": {"ζ = 0": [0, 0, 0, 44, 59, 64, 66, 73, 75, 80, 83, 83, 86, 91, 94, 115, 120, 122, 125, 127, 128, 136, 138, 139, 140, 148, 148, 149, 152, 155, 156, 157, 160, 165, 170, 174, 177, 177, 182, 192, 194, 216, 275, 275, 291, 292, 311, 311, 312, 312, 448, 449, 450, 450, 467, 472, 472, 477, 794, 794, 796, 799, 863, 863, 867, 878], "ζ = 1/2*": [39, 46, 56, 61, 67, 73, 75, 82, 83, 84, 87, 94, 96, 100, 105, 115, 116, 118, 126, 127, 132, 132, 135, 139, 139, 142, 143, 147, 147, 149, 154, 154, 161, 162, 164, 171, 174, 176, 192, 196, 200, 209, 273, 275, 290, 290, 311, 313, 316, 317, 448, 449, 450, 450, 468, 470, 473, 475, 789, 793, 798, 803, 866, 867, 871, 880], "ζ = 1": [65, 71, 77, 78, 78, 81, 84, 86, 87, 89, 93, 100, 102, 103, 110, 114, 114, 123, 129, 130, 130, 132, 133, 137, 139, 140, 142, 143, 145, 152, 153, 153, 155, 157, 165, 178, 178, 180, 184, 188, 198, 202, 271, 272, 289, 289, 311, 315, 317, 321, 448, 449, 450, 450, 468, 470, 471, 473, 787, 793, 797, 806, 868, 875, 875, 877]}, "(0, ζ, 0)": {"ζ = 0": [0, 0, 0, 44, 59, 64, 66, 73, 75, 80, 83, 83, 85, 91, 94, 115, 120, 122, 125, 127, 128, 132, 136, 139, 143, 148, 148, 151, 152, 155, 156, 157, 164, 165, 168, 170, 177, 177, 178, 192, 197, 198, 275, 278, 290, 292, 311, 311, 312, 314, 448, 449, 450, 450, 467, 471, 472, 477, 794, 794, 794, 816, 860, 863, 878, 884], "ζ = 1/2*": [59, 65, 71, 73, 75, 77, 80, 82, 86, 86, 89, 92, 100, 102, 117, 119, 120, 124, 126, 132, 132, 135, 135, 137, 137, 141, 147, 150, 151, 153, 157, 158, 161, 164, 166, 171, 174, 174, 181, 182, 191, 192, 281, 282, 283, 284, 308, 310, 313, 319, 446, 448, 448, 449, 467, 469, 471, 474, 794, 795, 810, 812, 862, 864, 869, 875], "ζ = 1": [65, 71, 77, 78, 78, 81, 84, 86, 87, 89, 93, 100, 102, 103, 110, 114, 114, 123, 129, 130, 130, 132, 133, 137, 139, 140, 142, 143, 145, 152, 153, 153, 155, 157, 165, 178, 178, 180, 184, 188, 198, 202, 271, 272, 289, 289, 311, 315, 317, 321, 448, 449, 450, 450, 468, 470, 471, 473, 787, 793, 797, 806, 868, 875, 875, 877]}, "(0, 0, ζ)": {"ζ = 0": [0, 0, 0, 44, 59, 64, 67, 73, 75, 80, 83, 83, 85, 91, 94, 115, 120, 122, 127, 128, 129, 133, 136, 138, 139, 148, 149, 152, 155, 155, 156, 157, 163, 165, 170, 174, 177, 177, 182, 189, 192, 203, 275, 275, 292, 293, 311, 311, 312, 312, 448, 449, 450, 450, 467, 472, 472, 477, 794, 794, 799, 799, 863, 863, 877, 878], "ζ = 1/4*": [14, 17, 24, 39, 49, 67, 70, 72, 76, 79, 80, 83, 83, 84, 106, 115, 121, 123, 125, 128, 128, 132, 136, 138, 139, 145, 152, 152, 154, 155, 157, 157, 164, 166, 168, 172, 176, 177, 184, 189, 195, 202, 275, 275, 292, 293, 311, 311, 312, 312, 448, 448, 450, 450, 467, 470, 474, 476, 794, 794, 799, 799, 863, 863, 877, 877], "ζ = 1/2": [27, 27, 34, 34, 48, 48, 75, 75, 78, 78, 80, 80, 82, 82, 113, 113, 123, 123, 125, 125, 129, 129, 138, 138, 141, 141, 152, 152, 155, 155, 157, 157, 165, 165, 169, 169, 176, 176, 186, 186, 199, 199, 275, 275, 293, 293, 311, 311, 312, 312, 448, 448, 450, 450, 468, 468, 475, 475, 794, 794, 799, 799, 863, 863, 877, 877]}}, "density_of_states": {"bin_width_cm-1": 50, "percent_of_modes": [2, 18, 24, 20, 1, 6, 6, 0, 6, 7, 0, 0, 0, 0, 0, 3, 3, 6]}, "mean_frequency_cm-1": 273, "mean_frequency_by_element_cm-1": {"Sr": 108, "B": 630, "S": 237}, "debye_temperature_of_the_mean_frequency_K": 525, "widest_gap_cm-1": 310, "branch_groups": [{"branches": 42, "range_cm-1": [0, 220], "kinetic_energy_percent": {"S": 54, "Sr": 43}}, {"branches": 4, "range_cm-1": [271, 294], "kinetic_energy_percent": {"S": 96}}, {"branches": 4, "range_cm-1": [308, 321], "kinetic_energy_percent": {"S": 96}}, {"branches": 4, "range_cm-1": [446, 451], "kinetic_energy_percent": {"S": 100}}, {"branches": 4, "range_cm-1": [467, 477], "kinetic_energy_percent": {"B": 88, "S": 12}}, {"branches": 4, "range_cm-1": [787, 816], "kinetic_energy_percent": {"B": 83, "S": 17}}, {"branches": 4, "range_cm-1": [856, 888], "kinetic_energy_percent": {"B": 85, "S": 15}}], "zero_point_energy_meV_per_atom": 50.9, "vibrational_free_energy_meV_per_atom": {"50 K": 50, "100 K": 47, "200 K": 31, "298 K": 6, "600 K": -111, "1000 K": -322}, "vibrational_entropy_J_per_K_mol_atoms": {"50 K": 3.1, "100 K": 9.8, "200 K": 20.8, "298 K": 28.6, "600 K": 44.3, "1000 K": 56.6}, "isochoric_heat_capacity_J_per_K_mol_atoms": {"50 K": 6.4, "100 K": 13.0, "200 K": 18.4, "298 K": 20.8, "600 K": 23.6, "1000 K": 24.4}, "isochoric_specific_heat_at_298_K_J_per_g_K": 0.481, "mean_on_site_force_constant_N_per_m": {"Sr": 69, "B": 294, "S": 155}, "rms_displacement_along_one_axis_at_298_K_Å": {"Sr": 0.108, "B": 0.103, "S": 0.109}, "rms_displacement_along_one_axis_at_0_K_Å": {"Sr": 0.046, "B": 0.062, "S": 0.056}, "rms_displacement_by_axis_at_298_K_Å": {"Sr": {"a": 0.105, "b": 0.112, "c": 0.11}, "B": {"a": 0.104, "b": 0.1, "c": 0.103}, "S": {"a": 0.116, "b": 0.099, "c": 0.107}}}, "structure": {"cell": {"a": 10.241, "b": 6.646, "c": 15.512, "beta": 102.3}, "sites": [["Sr", "4e", 0, 0.0192, 0.25], ["Sr", "8f", 0.1628, 0.4862, 0.5868], ["B", "8f", 0.1386, 0.3967, 0.8649], ["S", "8f", 0.0744, 0.2027, 0.9294], ["S", "8f", 0.111, 0.3416, 0.3923], ["S", "8f", 0.2218, 0.3069, 0.7801]], "relaxed_in": "r²SCAN", "starting_structure": "a measured one from the Crystallography Open Database"}, "ground_state": {"method": "r²SCAN", "program": "dft", "energy_above_hull_meV_per_atom": 0, "magnetic_order": "none"}, "notes_on_the_results": {"notes": ["The zone's boundary is listed only where a wave doubles the cell. The softest mode there has 55% of its kinetic energy on Sr and 41% on S, and moves the atoms mostly along b."]}, "run_times": {"this_property": ["r²SCAN single point, 152 runs: from 13 s (22 atoms, 64 k-points) to 94 s (44 atoms, 32 k-points) on 16 vCPUs, summing to 92 min.", "r²SCAN DFPT permittivity and Born charges with their ground state (22 atoms, 32 k-points, further k-points of its own for the field's response): 33 s on 16 vCPUs (AMD EPYC).", "phonopy, phonon spectrum and thermal properties from given force constants (22 atoms): 5 s on 4 vCPUs (AMD EPYC).", "phonopy, phonon density of states from given force constants (22 atoms): 3 s on 4 vCPUs (AMD EPYC).", "phonopy, phonon dispersion from given force constants (22 atoms): 2 s on 4 vCPUs (AMD EPYC).", "Together these used 25 vCPU-hours."]}}